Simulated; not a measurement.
{"formula": "Cs3(HSeO4)(SeO4)", "space_group": "P2_1/m", "property": "lattice thermal conductivity", "of": {"temperature_K": 600}, "method": {"name": "the phonons' Boltzmann equation with three-phonon, four-phonon and isotope scattering, and wave-like tunnelling between branches, on forces from r²SCAN", "program": "The DFT code, phono3py 4.13 and FourPhonon 1.3, with our own scripts for the force constants", "known_error": "In our tests near 300 K, some in PBEsol, crystals that were too anharmonic for this method or had imaginary modes came out at 0.3 to 4 times the measured value."}, "notes": ["An element's sites are numbered in the order in which the structure lists them.", "Wavevectors q are in the reciprocal axes of the conventional cell.", "The remaining notes are on the crystal's structure and ground state.", "The gap in r²SCAN is typically 20 to 30% too narrow, by our tests."], "caution": "Some of these results are doubtful; see the notes after them.", "structure": {"cell": {"a": 8.466, "b": 6.386, "c": 10.908, "beta": 112.08}, "sites": [["Cs", "2e", 0.0025, 0.25, 0.236], ["Cs", "2e", 0.3883, 0.25, 0.0514], ["Cs", "2e", 0.6036, 0.25, 0.4471], ["H", "2e", 0.998, 0.25, 0.7259], ["Se", "2e", 0.2356, 0.25, 0.6767], ["Se", "2e", 0.7621, 0.25, 0.8209], ["O", "2e", 0.0154, 0.25, 0.6365], ["O", "2e", 0.2568, 0.25, 0.5348], ["O", "2e", 0.725, 0.25, 0.958], ["O", "2e", 0.973, 0.25, 0.857], ["O", "4f", 0.3041, 0.037, 0.7629], ["O", "4f", 0.3158, 0.5382, 0.2672]], "relaxed_in": "r²SCAN", "starting_structure": "a measured one, of the deuterated compound, from the Crystallography Open Database"}, "values": {"conductivity_W_per_m_K": null}, "ground_state": {"method": "r²SCAN", "program": "dft", "energy_above_hull_meV_per_atom": 0, "magnetic_order": "none"}, "notes_on_the_results": {"notes": ["The conductivity isn't settled, since the calculation gives its phonons a mean width of 25.4% of their frequencies, counting none as over 100%, which is too wide for the method, whose limit is 8%. That width may be the method's error, since the crystal has stiff bonds, with phonons up to 2449 cm⁻¹, and where such bonds swing, as in a molecular ion, this method can overstate four-phonon scattering. Without four-phonon scattering, whose calculated rates are unsure once they are so high, the mean width would be 5.8%. The fitted force constants give no imaginary phonon.", "The solution itself came to 0.74 W/(m K), as a mean over directions. That and the figures below may be far off, and count as no values. In our tests, crystals that were too anharmonic mostly came out at 0.4 to 0.9 times their measured conductivities, but CuI at 4 times. The force constants were fitted to the forces in 70 randomly displaced supercells, with Born charges found by perturbation theory with r²SCAN.", "By direction, the solution came to 0.66 W/(m K) along a, 0.62 along b and 1.08 along c, and its principal values are 0.49, 0.62 and 1.10. The lowest lies 10° from the normal to b and c.", "The heat capacity is 1.88 MJ/(m³ K). In displacements as large as classical thermal motion's, the cubic forces are 25% of the harmonic ones. The strongest bonds set that figure, which says little of a loosely held atom. Over all the modes, most of which carry little heat, the phonons' widths are on average 25.4% of their frequencies, and would be 5.8% without four-phonon scattering. Four-phonon collisions make 34% of the scattering of those that carry the heat.", "Half of the heat is carried by phonons below 30 cm⁻¹, and nine tenths below 337, in a spectrum that reaches 2449 and whose widest gap runs from 1440 to 2389. Half is carried by free paths of over 2.1 nm, in modes that hold 0.94% of the heat capacity. Half is carried by phonons that are faster than 1.5 km/s, and half by those that live longer than 1.2 ps. These medians follow whichever modes still carry the heat, so more scattering can raise them. Those figures are of the mean over directions. In the worst one, half of the heat is carried by modes that hold 0.75% of the heat capacity, and the carriers' velocities have a median component that way of 0.96 km/s, and their lifetimes a median of 1.1 ps. In the best, those are 0.40%, 1.2 km/s and 1.5 ps.", "By frequency, in steps of 50 cm⁻¹ from zero, the shares of the heat are 73, 14, 1, 1, 0, 0, 3 and 4%, with 4% above 400. By branch, counted from the lowest at each wavevector, the first 6 carry 20, 19, 13, 10, 5 and 1%, and the other 78 together 32%.", "These are the 8 modes with the largest shares of the heat on this mesh of 175 wavevectors, each with its number of equivalent wavevectors, its frequency, speed and lifetime, and their joint share: branch 4 at q = (0, 1/7, 1/5), ×4, 30 cm⁻¹, 2.8 km/s, 2.5 ps, 4.0%; branch 3 at q = (0, 0, 1/5), ×2, 21 cm⁻¹, 3.0 km/s, 3.9 ps, 3.6%; branch 1 at q = (1/5, 0, −1/5), ×2, 12 cm⁻¹, 1.8 km/s, 6.9 ps, 2.9%; branch 2 at q = (0, 0, 1/5), ×2, 10 cm⁻¹, 1.6 km/s, 10 ps, 2.6%; branch 1 at q = (0, 1/7, 0), ×2, 12 cm⁻¹, 1.5 km/s, 7.3 ps, 2.2%; branch 2 at q = (1/5, 1/7, 0), ×4, 19 cm⁻¹, 1.9 km/s, 2.7 ps, 2.1%; branch 2 at q = (0, 1/7, 1/5), ×4, 19 cm⁻¹, 1.9 km/s, 2.8 ps, 2.0%; branch 1 at q = (0, 0, 1/5), ×2, 9 cm⁻¹, 1.4 km/s, 8.7 ps, 1.9%. The modes nearest Γ also stand for the longer waves that the mesh misses, so their shares, and those of the lowest frequencies, depend on the mesh. The four-phonon rates are sampled at random, so the lifetime and share of a mode that is scattered mostly that way can be far off.", "It would be 16% higher without four-phonon scattering, the same with one isotope of each element, and the same by relaxation times, which treat every collision as resisting the flow. Tunnelling between modes gives 82% of it, or 0.61 W/(m K), which is left out of the shares of the heat above. Our own correction for the longest sound waves, which phono3py's mesh samples poorly, gives 3% of the conductivity. In grains of 100 nm, whose walls scatter every phonon, it is 0.73 W/(m K), or 99% as much. That includes 0.61 W/(m K) of tunnelling, which was calculated again with the walls' scattering added to the modes' widths. Of the heat in those grains, tunnelling aside, half is carried below 31 cm⁻¹ and nine tenths below 338, and the lowest three branches carry 50%. With tunnelling, the conductivity within such a grain is 0.66 W/(m K) along a, 0.62 along b and 1.07 along c. Tunnelling isn't calculated again for the mean values without four-phonon scattering and with one isotope of each element, but is held at 0.61 W/(m K).", "By the fitted force constants, the lowest optical mode at Γ is 25 cm⁻¹, with 60% of its kinetic energy on Cs (37% on Cs1 and 15% on Cs2), 21% on Se (10% on Se1 and 10% on Se2) and 19% on O; and the lowest mode of the waves that double the cell, at q = (0, 0, 1/2), is 20 cm⁻¹, moving the atoms mostly along a, with 62% of its kinetic energy on Cs (29% on Cs3 and 23% on Cs1), 21% on Se (11% on Se1) and 17% on O. Under 40 cm⁻¹ the fit can be off by tens of cm⁻¹, and can hide a weak instability. A mode can be low because its atoms are heavy, so these shares needn't show which atom is held most loosely.", "At 600 K its phonons are strongly damped. Heat then also shifts their frequencies, which is left out, and can change the value by a third or more. The widths and the four-phonon share may be too high, and the conductivity too low, since the crystal has stiff bonds, with phonons up to 2449 cm⁻¹, and where such bonds swing, as in a molecular ion, this method can overstate four-phonon scattering. Hydrogen's zero-point motion is large, and its effect on the force constants is left out. In our test, r²SCAN gave LiH 1.5 times its measured conductivity, and NaH 3 times a pressed pellet's.", "A separate calculation of its harmonic spectrum, by frozen waves, found no imaginary mode at its own wavevectors."]}, "run_times": {"this_property": ["Drawing of randomly displaced supercells: 4 s on 4 vCPUs (Intel Xeon).", "r²SCAN single point, 74 runs: from 9 s (84 atoms, 4 k-points) to 68 s (140 atoms, 2 k-points) on 16 vCPUs, summing to 25 min.", "r²SCAN DFPT permittivity and Born charges with their ground state (28 atoms, 18 k-points, further k-points of its own for the field's response): 14 s on 16 vCPUs (AMD EPYC).", "phono3py and FourPhonon, phonon Boltzmann transport with three-phonon scattering and randomly sampled four-phonon processes, after a fit of force constants to given forces (28 atoms, 175 three-phonon q-points): 8.1 min on 16 vCPUs (Intel Xeon).", "Together these used 9.0 vCPU-hours."]}}